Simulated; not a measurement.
{"title": "A matched pair for the selective deposition of HfO₂: HfCl₄, with SiMe₃(NMe₂) as the inhibitor, on RuO₂(110) and on SiO₂", "precursor": "HfCl₄ [hafnium tetrachloride]", "inhibitor": "SiMe₃(NMe₂) [(dimethylamino)trimethylsilane]", "co-reactant": "H₂O [water]", "series": ["Selective deposition: HfCl₄ [hafnium tetrachloride], after SiMe₃(NMe₂) [(dimethylamino)trimethylsilane], on two surfaces. The first is each member in turn, and the second is amorphous SiO₂ with 4.1 OH per nm²"], "method": "Plane-wave PAW DFT, on periodic slabs. Learned potentials quenched any glass and proposed the poses and paths, and r²SCAN+rVV10 refined the lowest, so it gives the structures, bond lengths and charges. The other functionals' energies are single points on those structures, with hybrids only where the slab has a gap. A lower pose or path may exist, and only a few sorts of first reaction were searched. On a layer those were up to three sorts at what is left of the surface, and one attack on the inhibitor.", "known_errors": "Such calculations failed our test of whether they predict a measured selectivity. A kinetic rule, which we fixed beforehand, turned their energies into a call of growth on one surface, on the other, or with no selectivity. It was right for 22 of 50 published cases (44%), where always saying “no selectivity” is right for 25. Of the 25 selective cases it got 6 and had 3 backwards, and it called 9 of the other 25 selective. Where all the functionals agreed it was right for 19 of 38. On 24 further cases it got 11, as does that same guess. This tests the slabs, the energies and that rule together, and says nothing of any one energy's accuracy. The simpler comparisons of rates that are given here weren't tested themselves, and neither they nor the methods' agreement should be read as a forecast of whether or where a film grows. Each surface is one small, ideal patch, which is taken to stay as it is. A rate is that of the most reactive site that was found, however scarce, so a face with few such sites can seem as reactive as one with many. Steps, grain boundaries, dirt, later reactions, the precursor's decomposition in the gas and the growth of nuclei are left out, so a ratio of first steps' rates isn't a film's selectivity. This method's transition states missed our check against measurements: r²SCAN+rVV10 put 18 of 19, mostly of small molecules on silicon and metals, lower against the gas than experiments do, and was off by 0.38 eV on average (76% of their mean size, or 3.7 decades in a rate at 250 °C), and rev-vdW-DF2 by 0.30 eV (59%). A second check judged r²SCAN+rVV10's mean errors by pass marks that we fixed beforehand. Its measurements are mostly of small molecules, and its desorptions mostly of weakly bound ones, near 200 K. The 55 free-energy barriers to desorption from metals were 22% off, mostly too high, which passes, but is no better than guessing one value for all (rev-vdW-DF2 was 30% off, mostly too low, and misses). Without Au and Ag r²SCAN+rVV10's error is 32%, which would miss. The 31 on bare oxides and graphite were 18% off, which passes (rev-vdW-DF2 was 29% off, and misses). The 20 prefactors of desorption were 1.5 decades off, mostly too high, which only just passes, but is no better than guessing one value for all. The 16 free-energy barriers to a first reaction on metals were 26% off, mostly too low, which misses (rev-vdW-DF2 was 26% off, mostly too low, and misses). The 14 free-energy barriers to a layer's decomposition on metals were 51% off, mostly too high, which misses, and is no better than guessing one value for all (rev-vdW-DF2 was 50% off, and misses). The worst was four times too high, in a perfect layer that left its fragments no free site, and 3 more layers gave no value. The 10 chances that a precursor reacts at a collision were 4.2 decades off, too high in 8, which misses, and is no better than guessing one value for all (rev-vdW-DF2 was 4.0 decades off, too high in 8, and misses). About half of those references are our estimates from the dose that saturates a face, whereas the calculation is for its best site. The 12 chances that H₂ or CH₄ reacts at a collision with a metal were 1.6 decades off, too high in 12, which passes (rev-vdW-DF2 was 1.0 decades off, too high in 10, and passes). The 43 full layers' densities were 27% off, which misses. On metals the outcome was right for 42 of 43 molecules that react on heating, and 18 of 27 that leave whole, which misses. Another 5 of its slowest cases hadn't ended. No rate was checked for a precursor of Mo, Ru or Hf, on a native oxide, or for any precursor on a layer. The SiO₂ slab isn't in its lowest form. The values here count from the slab as it was prepared, unless they say otherwise.", "definitions": "Energies are electronic ones, in eV, with no zero-point term. A binding energy, a top and a reaction energy count from the surface and the molecule apart, and are negative where they lie lower. A reaction's top is its highest saddle, or what stands in for one, and its products may lie higher still. Its barrier is that top above the whole molecule's bound state, as it's given. No barrier was searched between that state and the gas or a path's start, so the desorption barrier is taken as the binding's size. A reaction's values are those of the site where its path was followed, and its product may lie lower at another. A table of the fastest reaction's rates takes each method's own fastest at each temperature. But on a layer each reaction's way in from the gas was followed too, and gives the top where it's the harder step. A layer's loss counts from the intact layer, with any co-reactant apart. It's that of one of the better-held molecules, so a weaker one may go sooner, and the last ones later. A method that has no value for it is given r²SCAN+rVV10's in the fates. Those and the uptakes are a freshly dosed layer's, before any co-reactant. A star marks what is bound to the surface, and ·H a molecule or ligand that has taken up a hydrogen.", "rates": {"about": "Rates are by transition-state theory, from each named method's energies on r²SCAN+rVV10's structures, with a value for each temperature. The spread is the range of the methods' logarithms. rev-vdW-DF2 and optB88-vdW are close kin, so their agreement shows little. Gases are ideal, with their translation, rigid rotation, symmetry number and spin. Calculated vibrations are r²SCAN+rVV10's harmonic ones, of the whole molecule and of the surface's light atoms that it engages. A small imaginary one counts as real, and any under 50 cm⁻¹ is raised to that. Vibrations from the clean face are r²SCAN+rVV10's harmonic ones for the same sort of state without the inhibitor, so they leave out any entropy that crowding takes. Estimated vibrations come from a rule of ours, which turns a gas's rigid motions into soft vibrations and is fitted to calculated ones, so their prefactors are only typical ones. On 919 calculated states, most of them outside that fit, it misses the free energy's thermal part by 12% on average (about 13-fold in a rate at 280 °C), and by far more with bulky ligands, so it's shifted to match a like calculated state where there is one. Every site is taken to cover 0.2 nm², to match the calculated one, to ignore its neighbours and to trap each molecule that strikes it while it's empty. Desorption follows from that by detailed balance. “At once” marks a constant over kT/h, about 10¹³ s⁻¹, where this theory fails and no spread is given. A reaction's rate is how fast an unreacted site is converted for good, if that were its only reaction. A product can fall back until its by-product leaves, or until a further step uses it up, which is assumed to take a second. Only the time that a site spends unreacted is counted, so a rate can exceed that step's. A layer's group that leaves as a molecule counts as lost only once it's in the gas. The rate includes the wait for a molecule, so it can't exceed the collisions, and methods that all reach that limit may still differ on the barrier. Tunnelling, other conformers and a weakly bound molecule's free gliding are left out, so the spread isn't the whole error. These are single steps on an ideal face, and not rates of growth.", "celsius": [150, 250, 350], "pressures_Pa": {"inhibitor": 100, "co-reactant": 100}}, "surfaces": {"RuO₂(110)": {"is": "bare RuO₂(110)", "note": "This slab's lowest state is magnetic in r²SCAN+rVV10, and more weakly so in RPBE, which wasn't checked against a measurement.", "work_function_eV": {"r²SCAN+rVV10": 5.67}}, "SiO₂": {"is": "amorphous SiO₂ with 4.1 OH per nm²", "note": "This is one patch of 1.5 nm² of one glass, whose sites differ from each other and from other patches'. It has strained small rings, and hollows about 5 Å deep.", "slab's_band_edges_from_the_vacuum_eV": {"r²SCAN+rVV10": {"highest_filled": -8.15, "lowest_empty": -1.93}, "HSE06-D3(BJ)": {"highest_filled": -9.09, "lowest_empty": -1.75}}}}, "precursor_on_the_clean_surfaces": {"RuO₂(110)": {"cell": "1.18 nm², 108 atoms before the gas, 3×3 k-points and 540 eV", "whole_molecule": {"held_by": "2 bonds between its Hf and the face's O and 2 bonds between its Cl and the face's Ru", "shortest_distances_Å": {"its Hf to the face's O": 2.07, "its Cl to the face's Ru": 2.38}, "its_most_stretched_bond": "Hf–Cl, by 19%", "bader_charge_of_the_bound_molecule_e": 0.2, "binding_energy_eV": {"r²SCAN+rVV10": -3.3, "rev-vdW-DF2": -3.07, "optB88-vdW": -3.25, "spread": "0.23 eV (7%)"}, "vibrations": "calculated", "desorption": {"log10_prefactor_per_second_at_250_C": 17.8, "log10_rate_constant_per_second": {"r²SCAN+rVV10": [-20.2, -12.9, -8.0], "rev-vdW-DF2": [-17.5, -10.7, -6.2], "optB88-vdW": [-19.6, -12.4, -7.6], "spread": [2.7, 2.2, 1.8]}}}, "fastest_reaction_by_r²SCAN+rVV10_at_250_C": {"equation": "HfCl₄ → HfCl₃* + Cl*", "sort": "scission of its Hf–Cl bond", "lengths_at_its_top_Å": {"Hf–Cl, parting": 2.7}, "bader_charge_of_the_gas's_atoms_at_its_end_e": 0.35, "reaction_energy_eV": {"r²SCAN+rVV10": -4.35, "rev-vdW-DF2": -4.0, "optB88-vdW": -4.16, "spread": "0.35 eV (8%)"}, "vibrations": "calculated", "log10_prefactor_per_second_at_250_C": 12.6}}, "SiO₂": {"cell": "1.45 nm², 101 atoms before the gas, 1×1 k-points and 540 eV", "whole_molecule": {"held_by": "2 bonds between its Hf and the face's O and 2 hydrogen bonds between its Cl and the face's H", "shortest_distances_Å": {"its Hf to the face's O": 2.32, "its Cl to the face's H": 2.36}, "its_most_stretched_bond": "Hf–Cl, by 6%", "bader_charge_of_the_bound_molecule_e": -0.04, "binding_energy_eV": {"r²SCAN+rVV10": -1.32, "rev-vdW-DF2": -1.03, "optB88-vdW": -1.28, "HSE06-D3(BJ)": -1.36, "ωB97M-V": -1.44, "spread": "0.41 eV (31%)"}, "vibrations": "calculated", "desorption": {"log10_prefactor_per_second_at_250_C": 17.4, "log10_rate_constant_per_second": {"r²SCAN+rVV10": [3.0, 5.7, 7.6], "rev-vdW-DF2": [6.4, 8.5, 9.9], "optB88-vdW": [3.5, 6.2, 8.0], "HSE06-D3(BJ)": [2.5, 5.4, 7.3], "ωB97M-V": [1.6, 4.6, 6.7], "spread": [4.8, 3.9, 3.2]}}}, "fastest_reaction_by_r²SCAN+rVV10_at_250_C": {"equation": "O–H* + HfCl₄ → O–HfCl₃* + HCl", "sort": "exchange of its Cl with the face's O–H", "lengths_at_its_top_Å": {"O–H, parting": 1.39, "H–Cl, forming": 1.43, "Hf–O, forming": 2.1}, "reaction_energy_with_the_by_product_in_the_gas_eV": {"r²SCAN+rVV10": -0.56, "rev-vdW-DF2": -0.43, "optB88-vdW": -0.59, "HSE06-D3(BJ)": -0.66, "ωB97M-V": -0.67, "spread": "0.24 eV (43%)"}, "desorption_barrier_of_the_by_product_eV": {"r²SCAN+rVV10": 0.5, "rev-vdW-DF2": 0.4, "optB88-vdW": 0.49, "HSE06-D3(BJ)": 0.43, "ωB97M-V": 0.49, "spread": "0.10 eV (20%)"}, "vibrations": "calculated", "log10_prefactor_per_second_at_250_C": 12.5}}}, "inhibitor_on_the_clean_surfaces": {"RuO₂(110)": {"cell": "1.18 nm², 108 atoms before the gas, 3×3 k-points and 540 eV", "whole_molecule": {"held_by": "1 bond between its N and the face's Ru", "shortest_distances_Å": {"its N to the face's Ru": 2.42}, "its_most_stretched_bond": "Si–N, by 6%", "bader_charge_of_the_bound_molecule_e": 0.27, "binding_energy_eV": {"r²SCAN+rVV10": -1.82, "rev-vdW-DF2": -1.62, "optB88-vdW": -1.82, "spread": "0.20 eV (11%)"}, "vibrations": "calculated", "desorption": {"log10_prefactor_per_second_at_250_C": 20.6, "log10_rate_constant_per_second": {"r²SCAN+rVV10": [0.5, 4.4, 7.0], "rev-vdW-DF2": [2.9, 6.3, 8.6], "optB88-vdW": [0.5, 4.4, 6.9], "spread": [2.4, 1.9, 1.7]}}}, "fastest_reaction_by_r²SCAN+rVV10_at_250_C": {"equation": "SiMe₃(NMe₂) → SiMe₃* + NMe₂*", "sort": "scission of its Si–NMe₂ bond", "lengths_at_its_top_Å": {"Si–N, parting": 2.08}, "bader_charge_of_the_gas's_atoms_at_its_end_e": 0.88, "reaction_energy_eV": {"r²SCAN+rVV10": -3.3, "rev-vdW-DF2": -2.96, "optB88-vdW": -3.2, "spread": "0.34 eV (10%)"}, "vibrations": "calculated", "log10_prefactor_per_second_at_250_C": 12.5}, "other_reactions": [{"equation": "SiMe₃(NMe₂) → C₅H₁₄NSi* + H*, by C–H scission", "doubts": ["Some of these results are doubtful; see the notes after them."], "r²SCAN+rVV10": {"reaction_energy_eV": -1.76}, "notes_on_the_results": {"doubts": ["At 250 °C its product mostly falls back.", "Its reaction energy is that of a lower form of the product, to which no way was calculated."]}}, {"equation": "SiMe₃(NMe₂) → SiC₃H₉* + C₂H₆N*", "r²SCAN+rVV10": {"reaction_energy_eV": -3.3}}]}, "SiO₂": {"cell": "1.45 nm², 101 atoms before the gas, 1×1 k-points and 540 eV", "whole_molecule": {"held_by": "1 hydrogen bond between its N and the face's H", "shortest_distances_Å": {"its N to the face's H": 1.61}, "its_most_stretched_bond": "Si–N, by 3%", "bader_charge_of_the_bound_molecule_e": 0.12, "binding_energy_eV": {"r²SCAN+rVV10": -1.08, "rev-vdW-DF2": -1.06, "optB88-vdW": -1.3, "HSE06-D3(BJ)": -1.18, "ωB97M-V": -1.06, "spread": "0.24 eV (22%)"}, "vibrations": "calculated", "desorption": {"log10_prefactor_per_second_at_250_C": 18.4, "log10_rate_constant_per_second": {"r²SCAN+rVV10": [6.5, 8.8, 10.3], "rev-vdW-DF2": [9.0, 10.5], "optB88-vdW": [4.0, 6.7, 8.6], "HSE06-D3(BJ)": [5.4, 9.6], "ωB97M-V": [6.9, 9.1, 10.6]}}}, "fastest_reaction_by_r²SCAN+rVV10_at_250_C": {"equation": "O–H* + SiMe₃(NMe₂) → O–SiMe₃* + HNMe₂", "doubts": ["Some of these results are doubtful; see the notes after them."], "sort": "exchange of its NMe₂ with the face's O–H", "lengths_at_its_top_Å": {"O–H, parting": 2.16, "H–N, forming": 1.02, "Si–O, forming": 1.93}, "reaction_energy_with_the_by_product_in_the_gas_eV": {"r²SCAN+rVV10": -0.99, "rev-vdW-DF2": -0.92, "optB88-vdW": -1.02, "HSE06-D3(BJ)": -1.01, "ωB97M-V": -1.0, "spread": "0.10 eV (10%)"}, "desorption_barrier_of_the_by_product_eV": {"r²SCAN+rVV10": 0.51, "rev-vdW-DF2": 0.47, "optB88-vdW": 0.66, "HSE06-D3(BJ)": 0.54, "ωB97M-V": 0.54, "spread": "0.19 eV (37%)"}, "vibrations": "calculated", "log10_prefactor_per_second_at_250_C": 12.1, "notes_on_the_results": {"doubts": ["An approximate top stands in for its transition state, so its rate is rough.", "Its top is a saddle that a separate search of ours found, and wasn't converged again here."]}}}}, "inhibitor_layers": {"RuO₂(110)": {"form": "a layer of SiC₃H₉ and C₂H₆N from SiMe₃(NMe₂), held by Si–O bonds (SiMe₃(NMe₂) → SiC₃H₉* + C₂H₆N*)", "molecules_in_the_cell": 2, "molecules_per_nm2": 1.7, "height_Å": 3.7, "bonds_to_the_face_of_its_largest_fragment": {"Si–O": {"for_each_molecule": 1.0, "mean_Å": 1.66}}, "share_of_the_face_hidden_from_above": 0.88, "widest_opening_from_above_Å": 2.1, "widest_opening_with_one_missing_Å": 5.9, "energy_of_adding_the_first_eV": {"r²SCAN+rVV10": -3.29, "rev-vdW-DF2": -3.02, "optB88-vdW": -3.26, "spread": "0.27 eV (8%)"}, "loss_by_heat": {"equation": "SiC₃H₉* + C₂H₆N* → SiC₂H₇* + C₂H₅N* + CH₃*", "doubts": ["Only the scission of one of each molecule's Si–C bonds was searched. Its other bonds may part far sooner.", "Some of these results are doubtful; see the notes after them."], "reaction_energy_eV": {"r²SCAN+rVV10": 1.04, "rev-vdW-DF2": 0.92, "optB88-vdW": 0.91, "spread": "0.13 eV (12%)"}, "vibrations": "estimated", "log10_rate_of_crossing_its_top_per_molecule_per_second": {"r²SCAN+rVV10": [-14.0, -8.7, -5.2], "rev-vdW-DF2": [-11.1, -6.4, -3.2], "optB88-vdW": [-11.4, -6.6, -3.4], "spread": [2.9, 2.3, 2.0]}, "notes_on_the_results": {"doubts": ["By r²SCAN+rVV10 at 250 °C its product mostly falls back, so its rate of crossing is an upper limit on its decomposing by this path.", "Its top has no imaginary vibration among the atoms that were moved, so it's very flat, or needs more of the face to move.", "Its saddle is very loose, or another motion's.", "Bonds other than its own changed too, and the energies include that.", "In SiC₃H₉* + C₂H₆N* → SiC₂H₇* + C₂H₅N* + CH₃* nothing was followed to the gas. Its products lie where the path ended, which may be far above their lowest places. So the molecule may decompose nearly as fast as it crosses that top."]}}}, "SiO₂": {"form": "a layer of SiC₃H₉ from SiMe₃(NMe₂), held by Si–O bonds, in place of some of the face's H (SiMe₃(NMe₂) + H* → SiC₃H₉* + C₂H₇N)", "molecules_in_the_cell": 4, "molecules_per_nm2": 2.8, "height_Å": 3.1, "bonds_to_the_face": {"Si–O": {"for_each_molecule": 1.0, "mean_Å": 1.67}}, "share_of_the_face_hidden_from_above": 0.79, "widest_opening_from_above_Å": 3.2, "widest_opening_with_one_missing_Å": 5.1, "face's_protons_left_in_the_cell": {"O–H": 2}, "energy_of_adding_the_first_eV": {"r²SCAN+rVV10": -1.06, "rev-vdW-DF2": -0.97, "optB88-vdW": -1.11, "HSE06-D3(BJ)": -1.12, "ωB97M-V": -1.06, "spread": "0.15 eV (14%)"}, "loss_by_heat": {"equation": "C₃H₉OSi* + H* → C₃H₁₀OSi", "doubts": ["Some of these results are doubtful; see the notes after them."], "reaction_energy_with_the_by_product_in_the_gas_eV": {"r²SCAN+rVV10": 2.16, "rev-vdW-DF2": 1.95, "optB88-vdW": 2.21, "HSE06-D3(BJ)": 2.31, "ωB97M-V": 2.17, "spread": "0.36 eV (17%)"}, "vibrations": "calculated and estimated", "log10_rate_per_molecule_per_second": {"r²SCAN+rVV10": [-5.6, -1.4, 1.1], "rev-vdW-DF2": [-3.7, -0.4, 1.9], "optB88-vdW": [-6.0, -1.5, 1.2], "HSE06-D3(BJ)": [-7.2, -2.5, 0.2], "ωB97M-V": [-5.7, -1.7, 0.8], "spread": [3.5, 2.1, 1.7]}, "notes_on_the_results": {"doubts": ["Its top has no imaginary vibration among the atoms that were moved, so it's very flat, or needs more of the face to move.", "A path with a saddle 0.28 eV lower was passed over, for its poorer product or its other stages.", "The step C₃H₉OSi* + H* → C₃H₁₀OSi uses up a cell's 2 remaining acidic H, so by itself it can take at most 2 of its 4 molecules, and only thins the layer.", "The layer is crowded, in that its weakest molecule gains 0.4 eV less than a lone one in r²SCAN+rVV10. Any one molecule's loss can relieve that, so a fast loss may only thin the layer."]}}, "loss_by_H₂O": {"equation": "C₃H₉Si* + H₂O → C₃H₁₀OSi + H*", "doubts": ["Some of these results are doubtful; see the notes after them."], "reaction_energy_with_the_by_product_in_the_gas_eV": {"rev-vdW-DF2": 0.29, "optB88-vdW": 0.51, "HSE06-D3(BJ)": 0.46, "ωB97M-V": 0.45}, "vibrations": "calculated", "log10_rate_per_molecule_per_second": {"rev-vdW-DF2": [-12.5, -9.8], "HSE06-D3(BJ)": [-14.0, -11.0, -9.0], "ωB97M-V": [-13.4, -10.5, -8.6]}, "notes_on_the_results": {"doubts": ["The layer is crowded, in that its weakest molecule gains 0.4 eV less than a lone one in r²SCAN+rVV10. Any one molecule's loss can relieve that, so a fast loss may only thin the layer."]}}}}, "precursor_on_a_full_layer": {"RuO₂(110)": {"cell": "1.18 nm², with 152 atoms in the slab and its layer, 2×2 k-points and a cutoff of 540 eV", "doubts": ["Some of these results are doubtful; see the notes after them."], "not_searched": ["The products of scission of its Hf–Cl bond didn't keep their bonds as DFT relaxed them."], "whole_molecule": {"held_by": "no bond or hydrogen bond, going by distances", "shortest_distances_Å": {"its Cl to an inhibitor's H": 3.0}, "height_of_its_Hf_above_the_undisturbed_layer's_highest_heavy_atom_Å": 2.4, "bader_charge_of_the_bound_molecule_e": 0.0, "binding_energy_eV": {"r²SCAN+rVV10": -0.45, "rev-vdW-DF2": -0.4, "optB88-vdW": -0.6, "spread": "0.20 eV (44%)"}, "vibrations": "estimated", "desorption": {"log10_rate_constant_per_second": {"r²SCAN+rVV10": [12.4, "at once", "at once"], "rev-vdW-DF2": ["at once", "at once", "at once"], "optB88-vdW": [10.7, 11.8, 12.6]}}}, "notes_on_the_results": {"doubts": ["The whole precursor also has a lower state between the inhibitors. In r²SCAN+rVV10 it lies at -1.10 eV from the gas, and a held structure on that way in at -0.06. The rates don't wait in it, and so may be too high where it's cool."]}}, "SiO₂": {"note": "These take the layer as given, though r²SCAN+rVV10 doesn't show it to stay at 350 °C.", "cell": "1.45 nm², with 149 atoms in the slab and its layer, 1×1 k-points and a cutoff of 540 eV", "whole_molecule": {"held_by": "no bond or hydrogen bond, going by distances", "shortest_distances_Å": {"its Hf to an inhibitor's C": 2.93}, "height_of_its_Hf_above_the_undisturbed_layer's_highest_heavy_atom_Å": 0.3, "bader_charge_of_the_bound_molecule_e": -0.02, "binding_energy_eV": {"r²SCAN+rVV10": -0.53, "rev-vdW-DF2": -0.39, "optB88-vdW": -0.66, "HSE06-D3(BJ)": -0.67, "ωB97M-V": -0.62, "spread": "0.28 eV (53%)"}, "vibrations": "estimated", "desorption": {"log10_prefactor_per_second_at_250_C": 16.5, "log10_rate_constant_per_second": {"r²SCAN+rVV10": [11.5, 12.5, 13.1], "rev-vdW-DF2": ["at once", "at once", "at once"], "optB88-vdW": [11.3, 12.1], "HSE06-D3(BJ)": [9.8, 11.1, 12.0], "ωB97M-V": [10.4, 11.6, 12.4]}}}, "fastest_reaction_by_r²SCAN+rVV10_at_250_C": {"equation": "O–H* + HfCl₄ → O–HfCl₃* + HCl", "doubts": ["Some of these results are doubtful; see the notes after them."], "sort": "exchange of its Cl with the face's O–H", "lengths_at_its_top_Å": {"O–H, parting": 1.55, "H–Cl, forming": 1.36, "Hf–O, forming": 2.05}, "vibrations": "calculated and from the clean face and estimated", "log10_prefactor_per_second_at_250_C": 11.6, "notes_on_the_results": {"doubts": ["Its product is a lower form that another search met, perhaps at another place, and no path to that form was searched."]}}, "other_reactions": [{"equation": "O–[C₃H₉Si]* + HfCl₄ → O–HfCl₃* + [C₃H₉Si]Cl, where the inhibitor's group is in square brackets", "doubts": ["Some of these results are doubtful; see the notes after them."], "notes_on_the_results": {"doubts": ["Its saddle wasn't followed down to the reactants and the products.", "Its product is a lower form that another search met, perhaps at another place, and no path to that form was searched."]}}]}}, "precursor_on_a_layer_with_one_molecule_missing": {"RuO₂(110)": {"cell": "1.18 nm², with 130 atoms in the slab and its layer, 2×2 k-points and a cutoff of 540 eV", "not_searched": ["No further reaction was searched, since in the learned potential the precursor reacts freely with the face itself."], "whole_molecule": {"held_by": "bonding of its Hf to the face's O and bonding of its Cl to the face's Ru", "shortest_distances_Å": {"its Cl to the face's Ru": 2.39, "its Hf to the face's O": 2.08}, "height_of_its_Hf_above_the_undisturbed_layer's_highest_heavy_atom_Å": -1.3, "bader_charge_of_the_bound_molecule_e": 0.11, "binding_energy_eV": {"r²SCAN+rVV10": -3.46, "rev-vdW-DF2": -3.25, "optB88-vdW": -3.47, "spread": "0.22 eV (6%)"}, "vibrations": "estimated", "desorption": {"log10_prefactor_per_second_at_250_C": 18.3, "log10_rate_constant_per_second": {"r²SCAN+rVV10": [-22.1, -14.4, -9.1], "rev-vdW-DF2": [-19.7, -12.4, -7.5], "optB88-vdW": [-22.2, -14.5, -9.2], "spread": [2.5, 2.1, 1.7]}}}}, "SiO₂": {"note": "These take the layer as given, though r²SCAN+rVV10 doesn't show it to stay at 350 °C.", "cell": "1.45 nm², with 137 atoms in the slab and its layer, 1×1 k-points and a cutoff of 540 eV", "whole_molecule": {"held_by": "bonding of its Hf to the face's O", "shortest_distances_Å": {"its Hf to the face's O": 2.35}, "height_of_its_Hf_above_the_undisturbed_layer's_highest_heavy_atom_Å": -0.4, "bader_charge_of_the_bound_molecule_e": -0.06, "binding_energy_eV": {"r²SCAN+rVV10": -0.91, "rev-vdW-DF2": -0.67, "optB88-vdW": -0.95, "HSE06-D3(BJ)": -0.96, "ωB97M-V": -1.04, "spread": "0.37 eV (41%)"}, "vibrations": "estimated", "desorption": {"log10_prefactor_per_second_at_250_C": 17.4, "log10_rate_constant_per_second": {"r²SCAN+rVV10": [6.4, 8.5, 9.9], "rev-vdW-DF2": [9.2, 10.8, 11.9], "optB88-vdW": [5.9, 8.1, 9.6], "HSE06-D3(BJ)": [5.8, 8.0], "ωB97M-V": [4.8, 7.2, 8.8]}}}, "fastest_reaction_by_r²SCAN+rVV10_at_250_C": {"equation": "O–H* + HfCl₄ → O–HfCl₃* + HCl", "sort": "exchange of its Cl with the face's O–H", "lengths_at_its_top_Å": {"O–H, parting": 1.37, "H–Cl, forming": 1.45, "Hf–O, forming": 2.12}, "desorption_barrier_of_the_by_product_eV": {"r²SCAN+rVV10": 0.49, "rev-vdW-DF2": 0.39, "optB88-vdW": 0.46, "HSE06-D3(BJ)": 0.42, "ωB97M-V": 0.45, "spread": "0.10 eV (20%)"}, "vibrations": "calculated and from the clean face and estimated", "log10_prefactor_per_second_at_250_C": 13.1}, "other_reactions": [{"equation": "O–[C₃H₉Si]* + HfCl₄ → O–HfCl₃* + [C₃H₉Si]Cl, where the inhibitor's group is in square brackets"}]}}, "comparison": {"about": "These are calculated steps on ideal slabs, and no forecast of whether or where a film grows, even where the methods agree. A rule that we built on such steps called 22 of 50 published cases of selective deposition rightly (44%), where always saying “no selectivity” gets 25. What follows comes from the same states as the rates above. The precursor's uptake is how often an empty site gains it for at least a second. Where the bound molecule stays that long, every collision is assumed to count, less any that a calculated saddle before that state turns back. Otherwise it's the collisions times the chance of its likeliest reaction that leaves its central atom there. It has a range where a product can fall back or carry that atom off, or where the whole molecule, if it ignored its neighbours, would fill most sites but leaves within a second, as the further step that uses that state up takes a second or no time. Where r²SCAN+rVV10 has a by-product leave within that second, its calculated exit is the further step, and gives no range. By our own criterion the inhibitor stays where a lone molecule takes the layer's form within 100 s at 100 Pa, and then can't return to the gas within a second. A form that loses an H to a metal, or an acidic one to a bare metallic nitride's N or a metal's adsorbed O (whose hop to the metal is assumed), stays instead unless it's over 0.2 eV uphill in free energy, with that H adsorbed or gone as H₂ at 0.1 Pa, and always where we lack the H's energy. The layer is then taken to be complete, unless heat removes one of its molecules, or takes one over the top of a scission on a metal (other than a β hydrogen's), within a second, which may only thin it, and the precursor then has no rate. Nor has it where a form that wouldn't last crosses such a top, or loses one of two fragments other than H, sooner than it returns to the gas. Otherwise, where no form stays the surface is taken to be clean, though a few molecules may still break there, and where only another form does, whose layer wasn't calculated, the precursor has no rate. A layer is full by our own cut-off on what a further molecule gains, and a missing molecule's site is as it was before the inhibitor came. Further bonds, cross-links and reactions of a molecule's leftover ligands are left out, and only a few sorts of loss were searched. A form that has given off a by-product is assumed not to return, though on a hydroxylated oxide it might, by taking a neighbouring OH's proton.", "the_inhibitor's_fate": {"RuO₂(110)": {"note": "These leave out a possible way of decomposing, which wasn't searched.", "r²SCAN+rVV10": ["stays", "stays", "stays"], "rev-vdW-DF2": ["stays", "stays", "stays"], "optB88-vdW": ["stays", "stays", "stays"]}, "SiO₂": {"r²SCAN+rVV10": ["stays", "stays", "is thinned by heat"], "rev-vdW-DF2": ["stays", "stays", "is thinned by heat"], "optB88-vdW": ["stays", "stays", "is thinned by heat"], "HSE06-D3(BJ)": ["stays", "stays", "is thinned by heat"], "ωB97M-V": ["stays", "stays", "is thinned by heat"]}}, "log10_of_the_precursor's_uptake_on_RuO₂(110)_over_that_on_SiO₂": {"without the inhibitor": {"r²SCAN+rVV10": [0.0, 0.0, 0.0], "rev-vdW-DF2": [0.1, 0.4, 1.0], "optB88-vdW": [0.0, 0.0, 0.1], "spread": [0.1, 0.4, 1.0]}}, "at_250_C": {"the inhibitor": "By r²SCAN+rVV10, on RuO₂(110) the inhibitor stays, and on SiO₂ it stays. On RuO₂(110) the layer may decompose far sooner than calculated, by a scission that wasn't searched. On RuO₂(110) no rate is given for the layer's loss by H₂O. On SiO₂ the inhibitor's own barrier is rough, as its top is no saddle. On SiO₂ heat removes a better-held molecule of the layer in very roughly 10^1 s (C₃H₉OSi* + H* → C₃H₁₀OSi, +2.2 eV), but that uses up the acidic H, and so only thins it. What that leaves can differ from the calculated gap. On SiO₂ one more molecule would still lower the free energy, by about 0.5 eV. On SiO₂ our full layer is denser than most measured trimethylsilyl layers on silica, so a real one may block far less.", "without the inhibitor": "By r²SCAN+rVV10, on RuO₂(110) the precursor binds by 3.3 eV and stays, and is assumed to be taken up at every collision, which is an upper limit, as any barrier on its way in is left out. On SiO₂ the precursor is taken up by reacting (O–H* + HfCl₄ → O–HfCl₃* + HCl), at about 10^4 s⁻¹. Its calculated uptake is within tenfold on the two by all 3 methods. It's over 1 s⁻¹ on both by all 3 methods."}}, "run_times": {"about": "Measured hours of all the calculations that this pair draws on, most of which other records share. A card is a GPU.", "programs": ["dft", "dft", "PET-MAD-S 1.6.0", "PET-OMat-S 1.0.0", "simple-dftd3 1.7"], "r²SCAN+rVV10": {"core_hours": 2357.62}, "rev-vdW-DF2": {"core_hours": 175.6}, "optB88-vdW": {"core_hours": 175.94}, "HSE06-D3(BJ)": {"core_hours": 7.78, "card_hours": 0.2}, "ωB97M-V": {"core_hours": 23.59, "card_hours": 0.39}, "searches, and other runs": {"core_hours": 626.39, "card_hours": 0.2}}}